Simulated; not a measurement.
{"material": "amorphous Ti₀.₆Ga₀.₄O₁.₈ on InSb", "family": "amorphous insulators on silicon, germanium and other cubic channels", "design": {"channel": "InSb", "host": "Ti", "guest": "Ga", "share": 0.4, "nitrogen": 0}, "what": "one periodic stack of amorphous Ti₀.₆Ga₀.₄O₁.₈ and InSb(001), with two interfaces", "formula": "Ga28In48Ti42O138Sb40", "method": "A stack is periodic, with two abrupt interfaces on InSb(001), and has no native oxide, interlayer, hydrogen or fixed charge. Both of the channel's faces end in In. The insulator has just enough extra anions to take the electrons of the faces' cut bonds. The insulator was melted and quenched between the faces by the learned potential PET-MAD, with every mass set to 25 u, under restraints that keep the channel whole, its back bonds free of anions, the anions apart and the film unpolarised. Then r²SCAN relaxed it for up to about eight steps at one k-point, with the channel's inner planes held, and lined up the two sides by the potentials at their atoms. The insulator's edges are medians over 6 cells of the glass alone, which PET-MAD quenched and r²SCAN relaxed. They are from PBE0 with 1/ε∞ of exact exchange, in one snapshot of PET-MAD's zero-point and 300 K vibrations. The channel's edges are HSE06's at r²SCAN's lattice, with the valence edge raised as spin–orbit coupling raises r²SCAN's. The code is our DFT code, but for the channel's lattice and spin–orbit shift and the glass's ε∞, which are VASP's.", "check_against_measurements": {"summary": "This method failed its check, against internal photoemission from one group on 12 channels and photoemission from seven groups on silicon. Between channels, a change in the insulator's conduction edge over the channel's valence edge was 0.68 eV off (root mean square), where 0.5 was allowed and predicting no change gives 0.70. A change of insulator was 0.69 eV off for electrons, against 0.64, and 0.87 for holes, against 0.92. Without silica, both were about twice as far off as predicting no change. Against internal photoemission, the conduction edges of insulators other than silica lay 0.5 eV too low on silicon, on average, and 0.5 eV too high on germanium. Barriers for holes were 0.7 eV too high on average, and Al₂O₃'s and HfO₂'s on silicon 0.9 to 2.3 eV too high. Nine of the alloy channels weren't compared, SiGe among them. The channel's gap, which the barrier for electrons subtracts, is unchecked, as are the density, the permittivity and the bonds.", "properties": {}}, "caveats": ["The potential feels no long-range field, and it sets where the ions near the interface end up, and so the interface's dipole. Melting eight pairs again in r²SCAN moved their mean barriers by up to 0.7 eV, and the standard errors leave that out.", "A stack has a gap if r²SCAN gives it over 0.3 eV at its one k-point. The others are averaged in, and the mean is unsound if they are the majority.", "By our own rule, a cell is partly crystallised if its cations' strongest Bragg peak is over half a perfect crystal's. Glassy ones have 0.15 to 0.4 of it, and some lie between.", "The hybrid's gaps of these glasses can miss those of real films by about 2 eV either way. Silica's is 9.9 eV against a measured 8.9 (Afanas'ev and Stesmans, 2000)."], "caution": "Some of these results are doubtful; see the notes after them.", "this_stack": {"electron_barrier_ev": 1.941, "hole_barrier_ev": 3.198, "r2scan_gap_at_one_k_point_ev": 1.064}, "mean_of_all_stacks": {"electron_barrier_ev": 1.999, "hole_barrier_ev": 3.141, "percent_with_a_gap": 100.0}, "partly_crystallised": false, "strongest_bragg_peak_of_the_cations": 0.198, "mean_atom_of_the_channel_faces": {"bonds_to_insulator_anions": 2.562, "bonds_to_insulator_cations": 0.562, "bonds_along_the_face": 0.0, "share_with_under_four_bonds": 0.062}, "largest_force_left_ev_angstrom": 0.088, "quench_ps": 14.7, "structure_from_learned_potential": {"lattice_angstrom": [[13.113, 0.0, 0.0], [0.0, 13.113, 0.0], [0.0, 0.0, 34.16]], "sites_fractional": [["In", 0.0002, 0.0096, 0.4742], ["In", 0.2442, 0.2651, 0.4757], ["In", 0.9879, 0.5, 0.4863], ["In", 0.2401, 0.6817, 0.495], ["In", 0.5174, 0.0323, 0.4931], ["In", 0.7887, 0.2601, 0.476], ["In", 0.5227, 0.5242, 0.4685], ["In", 0.7675, 0.7958, 0.481], ["Sb", 0.1201, 0.3925, 0.4303], ["Sb", 0.3833, 0.1328, 0.4372], ["Sb", 0.1409, 0.8657, 0.4409], ["Sb", 0.3715, 0.6365, 0.4302], ["Sb", 0.6431, 0.3804, 0.4296], ["Sb", 0.8859, 0.1315, 0.4235], ["Sb", 0.6226, 0.8982, 0.4344], ["Sb", 0.875, 0.6373, 0.4361], ["In", 0.0123, 0.2613, 0.3815], ["In", 0.252, 0.9977, 0.3887], ["In", 0.0087, 0.7588, 0.3876], ["In", 0.2525, 0.5032, 0.3827], ["In", 0.5048, 0.2551, 0.3856], ["In", 0.7515, 0.0019, 0.3826], ["In", 0.5083, 0.7634, 0.3847], ["In", 0.7611, 0.5121, 0.3836], ["Sb", 0.125, 0.125, 0.3359], ["Sb", 0.375, 0.375, 0.3359], ["Sb", 0.125, 0.625, 0.3359], ["Sb", 0.375, 0.875, 0.3359], ["Sb", 0.625, 0.125, 0.3359], ["Sb", 0.875, 0.375, 0.3359], ["Sb", 0.625, 0.625, 0.3359], ["Sb", 0.875, 0.875, 0.3359], ["In", 0.0, 0.0, 0.2879], ["In", 0.25, 0.25, 0.2879], ["In", 0.0, 0.5, 0.2879], ["In", 0.25, 0.75, 0.2879], ["In", 0.5, 0.0, 0.2879], ["In", 0.75, 0.25, 0.2879], ["In", 0.5, 0.5, 0.2879], ["In", 0.75, 0.75, 0.2879], ["Sb", 0.125, 0.375, 0.2399], ["Sb", 0.375, 0.125, 0.2399], ["Sb", 0.125, 0.875, 0.2399], ["Sb", 0.375, 0.625, 0.2399], ["Sb", 0.625, 0.375, 0.2399], ["Sb", 0.875, 0.125, 0.2399], ["Sb", 0.625, 0.875, 0.2399], ["Sb", 0.875, 0.625, 0.2399], ["In", 0.0, 0.25, 0.1919], ["In", 0.25, 0.0, 0.1919], ["In", 0.0, 0.75, 0.1919], ["In", 0.25, 0.5, 0.1919], ["In", 0.5, 0.25, 0.1919], ["In", 0.75, 0.0, 0.1919], ["In", 0.5, 0.75, 0.1919], ["In", 0.75, 0.5, 0.1919], ["Sb", 0.125, 0.125, 0.144], ["Sb", 0.375, 0.375, 0.144], ["Sb", 0.125, 0.625, 0.144], ["Sb", 0.375, 0.875, 0.144], ["Sb", 0.625, 0.125, 0.144], ["Sb", 0.875, 0.375, 0.144], ["Sb", 0.625, 0.625, 0.144], ["Sb", 0.875, 0.875, 0.144], ["In", 0.997, 0.0005, 0.0946], ["In", 0.2508, 0.2475, 0.0961], ["In", 0.0024, 0.4979, 0.0946], ["In", 0.2485, 0.7532, 0.0974], ["In", 0.4996, 0.9966, 0.0942], ["In", 0.7549, 0.2444, 0.0964], ["In", 0.5125, 0.4897, 0.0967], ["In", 0.7469, 0.7537, 0.092], ["Sb", 0.1165, 0.357, 0.0474], ["Sb", 0.3758, 0.1287, 0.0458], ["Sb", 0.1376, 0.8882, 0.0485], ["Sb", 0.3866, 0.628, 0.0572], ["Sb", 0.6398, 0.3694, 0.0464], ["Sb", 0.8743, 0.1257, 0.0449], ["Sb", 0.6142, 0.8742, 0.0425], ["Sb", 0.8878, 0.6299, 0.0449], ["In", 0.9988, 0.2416, 0.9894], ["In", 0.2314, 0.0332, 0.9948], ["In", 0.0511, 0.7336, 0.0033], ["In", 0.2492, 0.5036, 0.0189], ["In", 0.5232, 0.2342, 0.9991], ["In", 0.7281, 0.0231, 0.9959], ["In", 0.4755, 0.7403, 0.9949], ["In", 0.7949, 0.4711, 0.0011], ["Ti", 0.2648, 0.8336, 0.9318], ["Ga", 0.0634, 0.5033, 0.8671], ["Ti", 0.0242, 0.6221, 0.7985], ["Ti", 0.8589, 0.0825, 0.5598], ["Ti", 0.4342, 0.4855, 0.942], ["O", 0.2688, 0.2535, 0.9195], ["Ti", 0.6604, 0.2071, 0.5463], ["O", 0.13, 0.5358, 0.8196], ["O", 0.5833, 0.0766, 0.5468], ["O", 0.7889, 0.1273, 0.5195], ["Ti", 0.864, 0.3318, 0.8393], ["O", 0.8954, 0.8372, 0.8654], ["Ti", 0.7896, 0.7712, 0.7801], ["O", 0.5848, 0.0076, 0.7745], ["O", 0.8839, 0.9055, 0.4924], ["Ti", 0.3916, 0.2951, 0.5618], ["O", 0.7184, 0.6966, 0.5813], ["Ga", 0.6706, 0.6133, 0.6235], ["O", 0.6342, 0.2321, 0.4971], ["O", 0.8393, 0.2859, 0.8932], ["Ti", 0.1911, 0.6113, 0.9413], ["Ga", 0.3643, 0.3593, 0.6541], ["Ti", 0.3564, 0.7261, 0.8648], ["O", 0.9625, 0.0171, 0.6569], ["Ga", 0.6924, 0.9145, 0.6583], ["O", 0.2798, 0.6752, 0.9058], ["Ga", 0.4617, 0.7218, 0.6302], ["O", 0.9354, 0.654, 0.6902], ["Ti", 0.4552, 0.5632, 0.5626], ["Ti", 0.0179, 0.8069, 0.9073], ["Ga", 0.7206, 0.5379, 0.8067], ["Ti", 0.3799, 0.8608, 0.5557], ["Ti", 0.4699, 0.8763, 0.7078], ["Ga", 0.2777, 0.091, 0.5694], ["O", 0.8615, 0.887, 0.7888], ["O", 0.4976, 0.2276, 0.8842], ["O", 0.9995, 0.9237, 0.9345], ["O", 0.4434, 0.7753, 0.7443], ["O", 0.463, 0.8776, 0.8183], ["O", 0.5933, 0.7588, 0.9507], ["Ti", 0.8845, 0.794, 0.6927], ["O", 0.5515, 0.5207, 0.9038], ["Ti", 0.072, 0.4051, 0.6078], ["Ga", 0.5062, 0.1283, 0.7737], ["Ti", 0.6253, 0.6158, 0.9334], ["Ga", 0.888, 0.3766, 0.5529], ["Ga", 0.8307, 0.1485, 0.9043], ["O", 0.057, 0.2971, 0.9305], ["O", 0.8985, 0.3752, 0.9719], ["O", 0.5958, 0.2049, 0.8062], ["O", 0.9768, 0.5163, 0.7618], ["Ga", 0.6757, 0.1295, 0.8411], ["O", 0.0529, 0.9425, 0.8083], ["O", 0.7402, 0.033, 0.6826], ["Ti", 0.8593, 0.6376, 0.5724], ["O", 0.0446, 0.3472, 0.5585], ["O", 0.397, 0.4224, 0.8945], ["O", 0.0981, 0.9884, 0.7303], ["Ti", 0.2481, 0.9978, 0.7379], ["O", 0.6075, 0.9078, 0.7025], ["O", 0.2822, 0.8437, 0.6078], ["Ga", 0.9607, 0.3877, 0.738], ["Ti", 0.2511, 0.2188, 0.7923], ["O", 0.9094, 0.6846, 0.7738], ["O", 0.7935, 0.2071, 0.8263], ["Ti", 0.6292, 0.7144, 0.8457], ["O", 0.3489, 0.5527, 0.8384], ["Ti", 0.867, 0.5879, 0.7345], ["O", 0.45, 0.166, 0.949], ["Ga", 0.2308, 0.4806, 0.5386], ["O", 0.0186, 0.515, 0.6399], ["O", 0.9452, 0.4321, 0.8735], ["O", 0.8733, 0.4567, 0.7024], ["O", 0.5968, 0.5777, 0.8251], ["O", 0.862, 0.7273, 0.531], ["O", 0.5859, 0.5202, 0.6017], ["O", 0.7411, 0.9335, 0.9454], ["Ti", 0.0328, 0.663, 0.6454], ["O", 0.6676, 0.8441, 0.5291], ["Ti", 0.8713, 0.9594, 0.84], ["Ti", 0.6318, 0.8761, 0.9245], ["Ga", 0.8678, 0.0918, 0.6843], ["O", 0.2925, 0.4678, 0.6667], ["O", 0.0969, 0.5478, 0.9157], ["O", 0.3882, 0.9533, 0.7433], ["Ti", 0.9806, 0.9751, 0.7615], ["O", 0.9421, 0.115, 0.7312], ["O", 0.2924, 0.3567, 0.5249], ["Ti", 0.1505, 0.8368, 0.8171], ["O", 0.4334, 0.9995, 0.6741], ["Ti", 0.2179, 0.199, 0.6412], ["O", 0.4326, 0.4332, 0.5726], ["O", 0.4572, 0.3626, 0.9646], ["O", 0.893, 0.3114, 0.7763], ["O", 0.2178, 0.9594, 0.9423], ["O", 0.6938, 0.1349, 0.8957], ["O", 0.2673, 0.7791, 0.5409], ["O", 0.1866, 0.4865, 0.5906], ["O", 0.5395, 0.1409, 0.6317], ["Ti", 0.4778, 0.5092, 0.8535], ["Ti", 0.8476, 0.1772, 0.7757], ["Ga", 0.0731, 0.1834, 0.7263], ["O", 0.5041, 0.5927, 0.9681], ["Ti", 0.031, 0.0583, 0.931], ["O", 0.9297, 0.7072, 0.9191], ["Ti", 0.0553, 0.1365, 0.8327], ["O", 0.9991, 0.251, 0.8419], ["O", 0.2845, 0.0744, 0.6244], ["Ti", 0.5808, 0.378, 0.611], ["O", 0.7483, 0.5504, 0.7553], ["Ti", 0.5902, 0.9374, 0.8255], ["O", 0.7027, 0.3415, 0.631], ["O", 0.5345, 0.14, 0.7205], ["Ga", 0.8535, 0.6943, 0.8729], ["O", 0.7601, 0.3126, 0.5579], ["O", 0.8809, 0.9338, 0.5786], ["Ga", 0.9306, 0.8499, 0.538], ["O", 0.3377, 0.2262, 0.6751], ["Ti", 0.1695, 0.874, 0.573], ["O", 0.9257, 0.1959, 0.5796], ["O", 0.0048, 0.8065, 0.6579], ["O", 0.545, 0.5794, 0.523], ["O", 0.7096, 0.6772, 0.8915], ["Ti", 0.5581, 0.1104, 0.921], ["O", 0.9083, 0.3742, 0.6113], ["O", 0.9146, 0.0565, 0.8764], ["O", 0.4105, 0.8156, 0.6642], ["O", 0.9676, 0.6883, 0.5978], ["O", 0.9292, 0.0741, 0.8012], ["O", 0.5446, 0.2804, 0.5703], ["O", 0.1269, 0.7564, 0.944], ["O", 0.6259, 0.8499, 0.8707], ["O", 0.4888, 0.7646, 0.5757], ["O", 0.0988, 0.9389, 0.6143], ["O", 0.803, 0.5695, 0.6259], ["O", 0.2012, 0.1929, 0.8409], ["O", 0.4362, 0.9052, 0.5134], ["O", 0.9911, 0.0691, 0.5324], ["Ga", 0.9349, 0.3642, 0.9204], ["O", 0.1383, 0.554, 0.5078], ["O", 0.2702, 0.1273, 0.7458], ["O", 0.7736, 0.6708, 0.825], ["O", 0.1075, 0.1698, 0.7798], ["O", 0.0969, 0.1172, 0.8891], ["Ga", 0.9532, 0.9059, 0.6234], ["O", 0.7748, 0.4274, 0.8291], ["O", 0.1323, 0.3126, 0.6368], ["O", 0.1216, 0.8203, 0.8688], ["O", 0.7399, 0.9973, 0.8334], ["O", 0.2996, 0.5183, 0.9587], ["Ti", 0.3733, 0.8425, 0.7829], ["O", 0.6343, 0.1367, 0.9698], ["O", 0.2906, 0.7606, 0.8176], ["O", 0.4247, 0.9655, 0.5923], ["O", 0.749, 0.1322, 0.5943], ["O", 0.2624, 0.3533, 0.7923], ["Ga", 0.4894, 0.265, 0.8332], ["O", 0.0647, 0.8293, 0.5441], ["O", 0.8106, 0.8424, 0.6511], ["O", 0.5558, 0.0444, 0.8544], ["O", 0.3505, 0.8471, 0.8888], ["O", 0.343, 0.802, 0.9721], ["O", 0.9128, 0.1325, 0.9477], ["O", 0.8994, 0.521, 0.5473], ["O", 0.1594, 0.1653, 0.5847], ["O", 0.1267, 0.1933, 0.5045], ["Ti", 0.334, 0.9423, 0.6413], ["O", 0.4936, 0.3997, 0.8245], ["O", 0.5375, 0.9757, 0.9307], ["Ti", 0.808, 0.2521, 0.6161], ["Ga", 0.261, 0.5616, 0.6308], ["O", 0.167, 0.6598, 0.644], ["O", 0.146, 0.6088, 0.9943], ["O", 0.9209, 0.9014, 0.7214], ["O", 0.0961, 0.1084, 0.9759], ["O", 0.4913, 0.6885, 0.8643], ["O", 0.3984, 0.1879, 0.8006], ["Ga", 0.6483, 0.0463, 0.7253], ["O", 0.6569, 0.8007, 0.8004], ["O", 0.9692, 0.6244, 0.8471], ["O", 0.2444, 0.9709, 0.5472], ["Ga", 0.4047, 0.2841, 0.9192], ["O", 0.0613, 0.3169, 0.7172], ["Ga", 0.2487, 0.4572, 0.828], ["O", 0.9023, 0.3594, 0.4987], ["Ga", 0.4579, 0.1417, 0.674], ["Ti", 0.0593, 0.1948, 0.5492], ["Ti", 0.6311, 0.8051, 0.5744], ["O", 0.6318, 0.9223, 0.6097], ["O", 0.2405, 0.9209, 0.7842], ["Ga", 0.8821, 0.472, 0.6497], ["O", 0.7199, 0.5514, 0.9583], ["O", 0.5945, 0.7124, 0.646], ["O", 0.1706, 0.3936, 0.8683], ["O", 0.501, 0.3626, 0.6524], ["Ga", 0.1023, 0.9923, 0.6694], ["O", 0.7813, 0.7424, 0.727], ["O", 0.2352, 0.9464, 0.6829], ["Ti", 0.1585, 0.2651, 0.8924], ["O", 0.3691, 0.166, 0.5421], ["O", 0.1331, 0.135, 0.678], ["Ga", 0.5461, 0.0391, 0.597], ["O", 0.7439, 0.1327, 0.7494], ["O", 0.3354, 0.5758, 0.5323], ["O", 0.8559, 0.216, 0.6624], ["O", 0.0981, 0.7367, 0.7883], ["O", 0.3838, 0.6171, 0.6122], ["O", 0.3212, 0.2876, 0.6063]]}, "structure_after_r2scan": {"lattice_angstrom": [[13.113, 0.0, 0.0], [0.0, 13.113, 0.0], [0.0, 0.0, 34.16]], "sites_fractional": [["In", 0.9942, 0.9989, 0.4721], ["In", 0.2353, 0.2565, 0.4729], ["In", 0.9809, 0.4915, 0.4842], ["In", 0.2285, 0.6762, 0.4929], ["In", 0.5143, 0.0327, 0.491], ["In", 0.7753, 0.2543, 0.4787], ["In", 0.5147, 0.5205, 0.4683], ["In", 0.7612, 0.7891, 0.4791], ["Sb", 0.1162, 0.3896, 0.4288], ["Sb", 0.3767, 0.127, 0.4359], ["Sb", 0.1377, 0.8604, 0.4403], ["Sb", 0.3675, 0.6347, 0.43], ["Sb", 0.6367, 0.3751, 0.4321], ["Sb", 0.8791, 0.1295, 0.4254], ["Sb", 0.6182, 0.8974, 0.4342], ["Sb", 0.8704, 0.6322, 0.4355], ["In", 0.0061, 0.2552, 0.3817], ["In", 0.2485, 0.9945, 0.3877], ["In", 0.0049, 0.7547, 0.3871], ["In", 0.2513, 0.5011, 0.3822], ["In", 0.5004, 0.2509, 0.3857], ["In", 0.7494, 0.0, 0.3827], ["In", 0.5066, 0.7615, 0.3847], ["In", 0.7554, 0.5061, 0.3841], ["Sb", 0.125, 0.125, 0.3359], ["Sb", 0.375, 0.375, 0.3359], ["Sb", 0.125, 0.625, 0.3359], ["Sb", 0.375, 0.875, 0.3359], ["Sb", 0.625, 0.125, 0.3359], ["Sb", 0.875, 0.375, 0.3359], ["Sb", 0.625, 0.625, 0.3359], ["Sb", 0.875, 0.875, 0.3359], ["In", 0.0, 0.0, 0.2879], ["In", 0.25, 0.25, 0.2879], ["In", 0.0, 0.5, 0.2879], ["In", 0.25, 0.75, 0.2879], ["In", 0.5, 0.0, 0.2879], ["In", 0.75, 0.25, 0.2879], ["In", 0.5, 0.5, 0.2879], ["In", 0.75, 0.75, 0.2879], ["Sb", 0.125, 0.375, 0.2399], ["Sb", 0.375, 0.125, 0.2399], ["Sb", 0.125, 0.875, 0.2399], ["Sb", 0.375, 0.625, 0.2399], ["Sb", 0.625, 0.375, 0.2399], ["Sb", 0.875, 0.125, 0.2399], ["Sb", 0.625, 0.875, 0.2399], ["Sb", 0.875, 0.625, 0.2399], ["In", 0.0, 0.25, 0.1919], ["In", 0.25, 0.0, 0.1919], ["In", 0.0, 0.75, 0.1919], ["In", 0.25, 0.5, 0.1919], ["In", 0.5, 0.25, 0.1919], ["In", 0.75, 0.0, 0.1919], ["In", 0.5, 0.75, 0.1919], ["In", 0.75, 0.5, 0.1919], ["Sb", 0.125, 0.125, 0.144], ["Sb", 0.375, 0.375, 0.144], ["Sb", 0.125, 0.625, 0.144], ["Sb", 0.375, 0.875, 0.144], ["Sb", 0.625, 0.125, 0.144], ["Sb", 0.875, 0.375, 0.144], ["Sb", 0.625, 0.625, 0.144], ["Sb", 0.875, 0.875, 0.144], ["In", 0.9959, 0.0005, 0.0952], ["In", 0.2501, 0.2488, 0.0965], ["In", 0.0015, 0.4988, 0.0945], ["In", 0.2498, 0.7523, 0.0977], ["In", 0.5004, 0.995, 0.0944], ["In", 0.7535, 0.2457, 0.0962], ["In", 0.5105, 0.4909, 0.0971], ["In", 0.7476, 0.7534, 0.0927], ["Sb", 0.1164, 0.3578, 0.0465], ["Sb", 0.3699, 0.1245, 0.0468], ["Sb", 0.1345, 0.8853, 0.0489], ["Sb", 0.3837, 0.6249, 0.056], ["Sb", 0.636, 0.3705, 0.0464], ["Sb", 0.87, 0.122, 0.0451], ["Sb", 0.6166, 0.8724, 0.0423], ["Sb", 0.8862, 0.6298, 0.0438], ["In", 0.992, 0.2403, 0.9919], ["In", 0.2198, 0.0352, 0.9967], ["In", 0.0513, 0.7305, 0.0028], ["In", 0.2472, 0.5031, 0.0159], ["In", 0.5156, 0.2332, 0.0017], ["In", 0.7275, 0.0211, 0.9941], ["In", 0.4828, 0.7358, 0.9964], ["In", 0.7896, 0.4709, 0.0018], ["Ti", 0.2719, 0.8356, 0.9346], ["Ga", 0.0516, 0.4903, 0.8669], ["Ti", 0.0076, 0.6024, 0.7961], ["Ti", 0.8515, 0.0632, 0.5563], ["Ti", 0.4338, 0.4811, 0.9415], ["O", 0.2572, 0.2465, 0.923], ["Ti", 0.6478, 0.1817, 0.5434], ["O", 0.1125, 0.5157, 0.8178], ["O", 0.5737, 0.0552, 0.5486], ["O", 0.7782, 0.0994, 0.5166], ["Ti", 0.849, 0.319, 0.8405], ["O", 0.8757, 0.8276, 0.863], ["Ti", 0.7771, 0.7613, 0.778], ["O", 0.5721, 0.9919, 0.7738], ["O", 0.8821, 0.892, 0.4913], ["Ti", 0.3833, 0.2822, 0.5583], ["O", 0.7106, 0.6831, 0.5802], ["Ga", 0.6625, 0.6004, 0.622], ["O", 0.6117, 0.1854, 0.4935], ["O", 0.8235, 0.2757, 0.894], ["Ti", 0.1943, 0.6146, 0.9375], ["Ga", 0.3585, 0.3462, 0.6513], ["Ti", 0.3623, 0.7464, 0.8646], ["O", 0.9498, 0.9982, 0.6577], ["Ga", 0.6854, 0.8973, 0.6597], ["O", 0.2834, 0.6878, 0.9042], ["Ga", 0.4555, 0.7123, 0.6284], ["O", 0.9146, 0.6332, 0.6879], ["Ti", 0.4469, 0.5519, 0.5613], ["Ti", 0.0179, 0.7975, 0.9077], ["Ga", 0.7082, 0.5266, 0.8042], ["Ti", 0.373, 0.8533, 0.5531], ["Ti", 0.4554, 0.8714, 0.7068], ["Ga", 0.2663, 0.0809, 0.5669], ["O", 0.8453, 0.8797, 0.7869], ["O", 0.4809, 0.2133, 0.8854], ["O", 0.9934, 0.9171, 0.9334], ["O", 0.4237, 0.7655, 0.7412], ["O", 0.449, 0.8521, 0.8194], ["O", 0.5948, 0.7528, 0.9496], ["Ti", 0.8786, 0.7738, 0.6945], ["O", 0.5444, 0.5138, 0.903], ["Ti", 0.0663, 0.3936, 0.6043], ["Ga", 0.4905, 0.1109, 0.7739], ["Ti", 0.6215, 0.6076, 0.9323], ["Ga", 0.88, 0.3619, 0.5486], ["Ga", 0.8127, 0.1371, 0.9039], ["O", 0.0423, 0.2874, 0.9319], ["O", 0.8864, 0.3681, 0.9731], ["O", 0.5789, 0.1903, 0.8058], ["O", 0.9645, 0.4896, 0.7606], ["Ga", 0.6587, 0.1171, 0.8407], ["O", 0.0458, 0.9211, 0.804], ["O", 0.7331, 0.016, 0.6846], ["Ti", 0.8486, 0.622, 0.5696], ["O", 0.039, 0.3346, 0.556], ["O", 0.392, 0.4107, 0.895], ["O", 0.0892, 0.0011, 0.7304], ["Ti", 0.2387, 0.9857, 0.7335], ["O", 0.5907, 0.9001, 0.7007], ["O", 0.2664, 0.83, 0.6079], ["Ga", 0.9535, 0.3589, 0.7359], ["Ti", 0.2359, 0.2016, 0.7942], ["O", 0.8974, 0.666, 0.7669], ["O", 0.7791, 0.195, 0.8273], ["Ti", 0.6212, 0.7018, 0.8447], ["O", 0.3385, 0.529, 0.8351], ["Ti", 0.8608, 0.557, 0.7322], ["O", 0.4396, 0.1625, 0.9524], ["Ga", 0.2235, 0.4705, 0.5356], ["O", 0.0069, 0.4968, 0.6374], ["O", 0.9323, 0.4237, 0.8757], ["O", 0.8687, 0.43, 0.6991], ["O", 0.585, 0.5659, 0.824], ["O", 0.8527, 0.7138, 0.5292], ["O", 0.5754, 0.5093, 0.6004], ["O", 0.7356, 0.9333, 0.9427], ["Ti", 0.0205, 0.6459, 0.6427], ["O", 0.6626, 0.833, 0.5284], ["Ti", 0.8534, 0.9494, 0.8395], ["Ti", 0.626, 0.872, 0.9234], ["Ga", 0.858, 0.0797, 0.6841], ["O", 0.2888, 0.4561, 0.6639], ["O", 0.1022, 0.5563, 0.9092], ["O", 0.3817, 0.9482, 0.7468], ["Ti", 0.9729, 0.9592, 0.7617], ["O", 0.9246, 0.0983, 0.7319], ["O", 0.2846, 0.3459, 0.5227], ["Ti", 0.1397, 0.8133, 0.8133], ["O", 0.4066, 0.9925, 0.6776], ["Ti", 0.2083, 0.1883, 0.6385], ["O", 0.4327, 0.4175, 0.5696], ["O", 0.4499, 0.3595, 0.966], ["O", 0.877, 0.2937, 0.7741], ["O", 0.2242, 0.9591, 0.9451], ["O", 0.6759, 0.1253, 0.8949], ["O", 0.2645, 0.7672, 0.5398], ["O", 0.181, 0.4742, 0.588], ["O", 0.5341, 0.1199, 0.6346], ["Ti", 0.4648, 0.4925, 0.8524], ["Ti", 0.8349, 0.1608, 0.7764], ["Ga", 0.0707, 0.1515, 0.7278], ["O", 0.5054, 0.5859, 0.9683], ["Ti", 0.0092, 0.0541, 0.9327], ["O", 0.9267, 0.6999, 0.9166], ["Ti", 0.0388, 0.129, 0.8353], ["O", 0.9822, 0.2455, 0.8415], ["O", 0.2735, 0.0618, 0.6218], ["Ti", 0.5689, 0.3659, 0.6057], ["O", 0.7369, 0.539, 0.7521], ["Ti", 0.5757, 0.9229, 0.8247], ["O", 0.6952, 0.3256, 0.6205], ["O", 0.5219, 0.1286, 0.7211], ["Ga", 0.8458, 0.6852, 0.8711], ["O", 0.7502, 0.2938, 0.5434], ["O", 0.8734, 0.916, 0.5765], ["Ga", 0.9272, 0.8325, 0.5364], ["O", 0.3275, 0.2152, 0.6731], ["Ti", 0.1605, 0.8596, 0.5715], ["O", 0.9142, 0.1841, 0.5747], ["O", 0.9929, 0.7847, 0.655], ["O", 0.5385, 0.5745, 0.5233], ["O", 0.7055, 0.6656, 0.8892], ["Ti", 0.5467, 0.1049, 0.9248], ["O", 0.8961, 0.3578, 0.6063], ["O", 0.8994, 0.0476, 0.8761], ["O", 0.4048, 0.81, 0.6615], ["O", 0.9593, 0.6686, 0.5947], ["O", 0.9195, 0.0587, 0.8029], ["O", 0.5364, 0.2617, 0.5667], ["O", 0.1284, 0.7587, 0.9433], ["O", 0.6168, 0.8393, 0.8701], ["O", 0.4823, 0.7575, 0.5747], ["O", 0.0816, 0.9255, 0.6106], ["O", 0.7931, 0.5507, 0.623], ["O", 0.188, 0.1835, 0.8441], ["O", 0.4315, 0.9024, 0.5126], ["O", 0.9858, 0.0551, 0.531], ["Ga", 0.919, 0.3531, 0.9216], ["O", 0.1307, 0.5464, 0.5064], ["O", 0.2509, 0.1166, 0.7448], ["O", 0.7632, 0.6576, 0.8218], ["O", 0.0938, 0.1548, 0.7839], ["O", 0.0791, 0.1124, 0.8913], ["Ga", 0.9345, 0.8875, 0.6237], ["O", 0.7657, 0.4176, 0.8271], ["O", 0.1255, 0.3037, 0.6347], ["O", 0.1036, 0.8049, 0.8647], ["O", 0.7227, 0.987, 0.8326], ["O", 0.2993, 0.521, 0.9556], ["Ti", 0.3595, 0.8303, 0.7807], ["O", 0.6257, 0.1334, 0.9709], ["O", 0.2788, 0.7543, 0.8192], ["O", 0.4162, 0.9505, 0.5939], ["O", 0.7404, 0.1181, 0.5907], ["O", 0.2464, 0.335, 0.7921], ["Ga", 0.4729, 0.2472, 0.8341], ["O", 0.0613, 0.808, 0.541], ["O", 0.807, 0.8318, 0.6516], ["O", 0.5376, 0.0295, 0.8516], ["O", 0.3554, 0.8617, 0.8913], ["O", 0.3486, 0.7973, 0.9739], ["O", 0.8895, 0.1212, 0.9488], ["O", 0.8887, 0.5065, 0.544], ["O", 0.15, 0.1555, 0.5821], ["O", 0.1192, 0.1807, 0.5017], ["Ti", 0.3232, 0.9293, 0.6387], ["O", 0.4854, 0.3814, 0.825], ["O", 0.5305, 0.9694, 0.9327], ["Ti", 0.8025, 0.234, 0.6123], ["Ga", 0.2538, 0.5498, 0.6283], ["O", 0.1546, 0.6424, 0.6411], ["O", 0.1452, 0.6078, 0.9903], ["O", 0.9452, 0.8638, 0.7243], ["O", 0.0801, 0.1006, 0.9764], ["O", 0.4857, 0.6815, 0.8653], ["O", 0.3824, 0.1689, 0.8015], ["Ga", 0.6366, 0.036, 0.7252], ["O", 0.6456, 0.7882, 0.7997], ["O", 0.953, 0.611, 0.8441], ["O", 0.2377, 0.9574, 0.5465], ["Ga", 0.3939, 0.2775, 0.9213], ["O", 0.0559, 0.2856, 0.7182], ["Ga", 0.2329, 0.4409, 0.8267], ["O", 0.9052, 0.3473, 0.495], ["Ga", 0.4459, 0.1307, 0.6746], ["Ti", 0.0504, 0.1832, 0.546], ["Ti", 0.6255, 0.7937, 0.5735], ["O", 0.6265, 0.907, 0.6106], ["O", 0.2231, 0.893, 0.7752], ["Ga", 0.8713, 0.4521, 0.6461], ["O", 0.7176, 0.5427, 0.956], ["O", 0.5876, 0.7005, 0.6448], ["O", 0.1583, 0.3811, 0.8692], ["O", 0.4956, 0.3439, 0.6483], ["Ga", 0.0924, 0.9841, 0.6625], ["O", 0.761, 0.7592, 0.7251], ["O", 0.2166, 0.9318, 0.6806], ["Ti", 0.1477, 0.2548, 0.8949], ["O", 0.3599, 0.1522, 0.5396], ["O", 0.1218, 0.1227, 0.6723], ["Ga", 0.5396, 0.0215, 0.5988], ["O", 0.7278, 0.1222, 0.7507], ["O", 0.3298, 0.5629, 0.5305], ["O", 0.844, 0.2005, 0.6596], ["O", 0.0888, 0.7115, 0.7855], ["O", 0.3762, 0.6076, 0.6104], ["O", 0.3154, 0.2754, 0.6035]]}, "definitions": "The barrier for holes is the channel's valence edge less the insulator's, and that for electrons is the insulator's conduction edge less the channel's. By our own rule, the glass's valence edge passes over one filled level for every 20 anions, which in oxides usually puts it 0.2 to 0.7 eV under the highest, and with nitrogen can put it further. Its conduction edge passes over up to as many empty levels that are spread over fewer than ten atoms.", "notes_on_the_results": {"caveats": ["The channel has next to no gap in this calculation, and any that the real one has would lower the barrier for electrons."]}, "run_times": ["r²SCAN and HSE06 on the channel's crystal in our DFT code (8 atoms): 59 s on 16 vCPUs (AMD EPYC).", "melt, quench and vibrations of the glass with PET-MAD, 6 runs (112 atoms): 2,426 to 2,593 s each on 4 vCPUs (AMD EPYC).", "r²SCAN relaxation of the glass in our DFT code, 6 runs (112 atoms): 169 to 519 s each on 16 vCPUs (AMD EPYC).", "levels of the glass in our DFT code, once with HSE06 and twice with dielectric-dependent PBE0, 6 runs (112 atoms): 354 to 638 s each on 16 vCPUs (AMD EPYC).", "melt and quench of the insulator on the channel with PET-MAD, 10 runs (296 atoms): 779 to 1,493 s each on 16 vCPUs (Intel Xeon).", "r²SCAN relaxation of the stack in our DFT code, 10 runs (296 atoms): 512 to 1,084 s each on 16 vCPUs (AMD EPYC, Intel Xeon)."]}